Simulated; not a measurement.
{"formula": "Sc2PtAlS", "space_group": "P4/nmm", "property": "Bader charges", "method": {"name": "r²SCAN, with Bader's analysis of the density", "program": "our DFT code", "known_error": "In our tests on over 100 crystals, our DFT code's and VASP's mean charges of an element differed by 0.01 e in the median, and by about 0.3 e at most, in perchlorates, where our DFT code's match a calculation with all the electrons."}, "notes": ["A Bader charge is not an oxidation state: in a salt it's usually smaller, and in an alloy it also counts how the atoms share the space.", "Our own script averages the atoms' charges, and gives any maximum of the density on a bond between two like atoms of a non-metal or metalloid to those atoms.", "Electrons between the atoms, as in an electride, count as an atom's unless the density has a maximum there.", "The values leave out spin–orbit coupling."], "structure": {"origin_choice": 2, "cell": {"a": 3.807, "c": 12.386}, "sites": [["Sc", "2c", 0.25, 0.25, 0.1995], ["Sc", "2c", 0.25, 0.25, 0.6169], ["Pt", "2c", 0.25, 0.25, 0.8527], ["Al", "2a", 0.75, 0.25, 0], ["S", "2c", 0.25, 0.25, 0.4054]], "relaxed_in": "r²SCAN", "starting_structure": "a calculated one from the Alexandria database"}, "values": {"mean_charges_e": {"Sc": 1.66, "Pt": -3.35, "Al": 1.6, "S": -1.57}, "mean_basin_volumes_Å3": {"Sc": 11.0, "Pt": 33.8, "Al": 7.9, "S": 25.9}}, "ground_state": {"method": "r²SCAN", "program": "our DFT code", "energy_above_hull_meV_per_atom": 93, "magnetic_order": "none"}, "run_times": {"this_property": ["Our DFT code, r²SCAN single point with Bader charges (10 atoms, 486 k-points): 21 s on 4 vCPUs (AMD EPYC)."]}}